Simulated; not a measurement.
{"formula": "ZnBeSe2", "space_group": "R3m", "property": "elastic stiffness", "method": {"name": "r²SCAN, from the stresses under strains of about 1% with the atoms relaxed, at 0 K", "program": "dft", "known_error": "In our tests of r²SCAN on semiconductors and insulators without moments, the bulk modulus was typically 6% from the measured one (167 crystals), and the shear modulus 4%, mostly too high (57)."}, "notes": ["The constants are the independent ones, in Voigt's notation, with x along a and y in the plane of a and b.", "The first three moduli are a polycrystal's, as Hill's means of Reuss's and Voigt's bounds, and they give the sound speeds and the Debye temperature. The hydrostatic bulk modulus is a single crystal's, in the limit of zero pressure. The minimum conductivity is Cahill's estimate of what vibrations alone would carry in the same solid fully disordered, at high temperature, and isn't the crystal's.", "An elastically stable crystal can still have unstable vibrations.", "The remaining notes are on the crystal's structure and ground state.", "The gap in r²SCAN is typically 20 to 30% too narrow, by our tests."], "values": {"bulk_modulus_GPa": 71.0, "shear_modulus_GPa": 39.1, "young_modulus_GPa": 99.2, "poisson_ratio": 0.27, "elastically_stable": true, "elastic_constants_GPa": {"C11": 126, "C12": 43.5, "C13": 37.8, "C33": 149, "C44": 35.1, "C14": -11.2}, "density_g_per_cm3": 4.83, "hydrostatic_bulk_modulus_GPa": 70.9, "bulk_modulus_bounds_GPa": [70.9, 71.0], "shear_modulus_bounds_GPa": [37.2, 41.1], "universal_anisotropy_index": 0.53, "bulk_over_shear_modulus": 1.81, "young_moduli_along_x_y_z_GPa": [100, 100, 133], "linear_compressibilities_along_x_y_z_per_TPa": [4.97, 4.97, 4.18], "longitudinal_sound_speed_km_per_s": 5.05, "transverse_sound_speed_km_per_s": 2.85, "mean_sound_speed_km_per_s": 3.17, "debye_temperature_K": 347, "minimum_lattice_thermal_conductivity_W_per_m_K": 0.81}, "structure": {"cell": {"a": 3.831, "c": 18.848}, "sites": [["Zn", "3a", 0, 0, 0], ["Be", "3a", 0, 0, 0.4991], ["Se", "3a", 0, 0, 0.1293], ["Se", "3a", 0, 0, 0.6169]], "relaxed_in": "r²SCAN", "starting_structure": "a calculated one from the Alexandria database"}, "ground_state": {"method": "r²SCAN", "program": "dft", "energy_above_hull_meV_per_atom": 42, "magnetic_order": "none"}, "run_times": {"this_property": ["r²SCAN relaxation in a fixed cell for the elastic constants, 4 runs (4 atoms, 256 k-points): from 31 s (3 steps) to 35 s (4 steps) on 4 vCPUs (Intel Xeon), summing to 2.2 min."]}}